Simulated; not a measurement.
{"molecule": "AlClBr2", "what": "The cross section and rate for the ionisation of dibromochloroaluminium by electrons, with its polarisability, in the gas", "formula": "AlBr2Cl", "about": "Each species is calculated as one molecule in vacuum, in its lowest form found. Molecules are chosen to fill series, and some have never been made.", "series": ["The ions of MClBr2, in the gas", "The ions of AlBr2X, in the gas", "The ions of AlClX2, in the gas", "The ions of AlCl₃₋ₙBrₙ, in the gas", "The ions of AlClBrₙ, in the gas"], "method": {"structure": "The lowest form found of the neutral, a singlet, from starts that the learned potential OrbMol-v2 proposed. It was relaxed in ωB97X-D3(BJ), in PySCF.", "cross_section": "The binary-encounter-Bethe (BEB) model of Kim and Rudd (Phys. Rev. A 50, 3954), a formula with no fitted constant, on the binding and kinetic energies of Hartree–Fock orbitals from PySCF 2.15.1. Those are in def2-TZVP. The level with the largest share (94%) of the orbital that ωB97X-D3(BJ)'s ion lacks is moved to ωB97M-V's vertical ionisation energy, as is any that lies above that, and the others keep Hartree–Fock's energies, which are often too deep. The rates depend strongly on those levels, so they're rougher than the peak. It's the total over all the ions that a collision gives, but leaves out excitation followed by autoionisation. Orbitals of like energies are listed together. Atoms beyond Ne have that basis uncontracted, and SBKJC core potentials, after Huo and Kim (Chem. Phys. Lett. 319, 576). Ionisation from those cores is left out.", "on_G₀W₀'s_levels": "The same sum, on ωB97X-D3(BJ)'s orbitals in that basis, with their binding energies from PySCF's G₀W₀ (density-fitted, by analytic continuation), and with no level moved. Each estimates a band of the photoelectron spectrum, without spin–orbit coupling, though beyond about 20 eV a real band often breaks up into satellites. Levels that DFT puts deeper than 40 eV only keep DFT's energies, and are marked so. A level's make-up is Löwdin's, in the free atoms' orbitals.", "dipole_and_polarisability": "ωB97M-V without its VV10 term, in PySCF, with all electrons in x2c-TZVPPall and diffuse functions. The polarisability is the electronic part alone, from the dipole in small static fields."}, "checks_against_measurements": ["On 13 measured peak cross sections of main-group molecules (etchants, CO2 and halides of Si, Ga, Ge and Sn), BEB on Hartree–Fock's levels is off by a mean of 1.54 Å² (20.6%), and it misses the limits that were set beforehand (20% in values, 50% in their differences, and 85% of those with the right sign). Its mean signed error is -9.8%, and its largest is 3.71 Å². Its differences between related molecules are 38% off, and 10 of the 11 that are clearly not zero have the right sign. On those 13, BEB on G₀W₀'s levels is off by 22.7%, and misses the limits too. On 7 more (alcohols, oxides of nitrogen and C2H2), which are too few to judge, the two are off by 12.5% and 20.6%, or 16.1% and 19.5% with a rough value for SiMe4.", "The rates, and the cross sections away from the peak, aren't checked.", "On 240 measured photoelectron bands up to 20 eV, of 50 small closed-shell molecules with no metal (matched in order), G₀W₀ is off by a mean of 0.24 eV (1.6%) and at most 1.0 eV, which passes the limit of 3% that was set beforehand. On 58 measured first bands of closed shells, many with heavy atoms, G₀W₀ is off by a mean of 0.15 eV (1.3%) and at most 0.5 eV, which passes the limit of 3% that was set beforehand. Radicals' aren't checked.", "On 16 measured polarisabilities (of hydrides, halides, three metallocenes and OsO4), ωB97M-V is off by a mean of 0.31 Å³ (3.6%), which passes the limit of 6% that was set beforehand, as do its trends. It had no case like this one, so this counts as unchecked."], "vertical_ionisation_energy_eV": {"ωB97M-V": 11.05, "PBE0-D3(BJ)": 10.65, "r²SCAN-D4": 10.43, "B2GP-PLYP-D3(BJ)": 10.95, "CCSD(T)": 11.15}, "Hartree–Fock_orbitals_[binding_eV,kinetic_eV,electrons]": [[11.6, 19.0, 2, "moved to the ionisation energy"], [11.9, 17.6, 2], [12.3, 17.6, 4], [12.8, 21.5, 2], [13.5, 20.8, 2], [14.1, 18.9, 4], [16.3, 16.8, 2], [28.5, 13.1, 4], [30.0, 14.0, 2]], "BEB_cross_section_Å²": {"12 eV": 0.136, "15 eV": 1.92, "20 eV": 5.47, "30 eV": 9.69, "50 eV": 12.7, "70 eV": 13.0, "100 eV": 12.2, "200 eV": 9.17, "500 eV": 5.14, "1000 eV": 3.06}, "its_peak": {"eV": 64, "Å²": 13.0}, "BEB_rate_coefficient_for_Maxwellian_electrons_m³_per_s": {"kT = 2 eV": {"value": 2.5e-16, "with_the_methods'_highest_and_lowest_ionisation_energies": [2.4e-16, 2.8e-16]}, "kT = 3 eV": {"value": 2.5e-15, "with_the_methods'_highest_and_lowest_ionisation_energies": [2.4e-15, 2.7e-15]}, "kT = 5 eV": {"value": 1.8e-14, "with_the_methods'_highest_and_lowest_ionisation_energies": [1.8e-14, 1.9e-14]}, "kT = 10 eV": {"value": 9.6e-14, "with_the_methods'_highest_and_lowest_ionisation_energies": [9.6e-14, 9.9e-14]}}, "on_G₀W₀'s_levels": {"G₀W₀_levels_[binding_eV,kinetic_eV,electrons,make-up]": [[11.2, 19.5, 2, "91% Br 4p"], [11.5, 17.9, 2, "99% Br 4p"], [11.8, 18.2, 4, "82% Br 4p"], [12.3, 21.9, 2, "58% Cl 3p, 41% Br 4p"], [12.9, 20.1, 2, "74% Cl 3p"], [13.4, 18.0, 2, "56% Br 4p, 29% Cl 3p"], [13.6, 19.7, 2, "44% Cl 3p, 43% Br 4p"], [15.5, 16.1, 2, "36% Cl 3p, 34% Br 4p"], [24.5, 13.5, 4, "80% Br 4s"], [25.5, 13.7, 2, "75% Cl 3s"]], "BEB_cross_section_Å²": {"12 eV": 0.212, "15 eV": 2.4, "20 eV": 6.21, "30 eV": 10.8, "50 eV": 13.9, "70 eV": 14.1, "100 eV": 13.2, "200 eV": 9.82, "500 eV": 5.48, "1000 eV": 3.25}, "its_peak": {"eV": 62, "Å²": 14.1}, "BEB_rate_coefficient_for_Maxwellian_electrons_m³_per_s": {"kT = 2 eV": 3.1e-16, "kT = 3 eV": 3e-15, "kT = 5 eV": 2.1e-14, "kT = 10 eV": 1.1e-13}, "agreement": "Its first level, at 11.17 eV, is 1% above ωB97M-V's vertical ionisation energy without its spin–orbit shift. Its peak is 9% above that on Hartree–Fock's levels, and its rate at kT = 3 eV is 19% above theirs."}, "in_ωB97M-V": {"dipole_moment_D": 0.18, "mean_polarisability_Å³": 11.8}, "atoms_in_ωB97X-D3(BJ)_Å": "Al 0.000 0.000 0.000; Cl -0.609 -1.859 -0.671; Br -0.814 1.836 -0.941; Br 1.464 0.148 1.659", "run_times": ["ωB97X-D3(BJ) relaxations of a neutral species, with its vibrations, and its single points in four functionals and with spin–orbit coupling, and its ions at that structure, its Hartree–Fock orbitals and its dipole in small fields, in PySCF (4 atoms): 328 s on 4 vCPUs (Intel Xeon).", "ωB97X-D3(BJ) single points of a neutral and its cation, with the neutral's Hartree–Fock orbitals and G0W0 levels, in PySCF (4 atoms): 100 s on 4 vCPUs (Intel Xeon)."]}